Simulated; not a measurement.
{"formula": "CdBeS2", "space_group": "Pmc2_1", "property": "barrier to an ion's migration", "of": {"ion": "Be", "charge": 2, "mechanism": "vacancy", "path": "the easiest"}, "method": {"name": "HSE06 in a supercell, on paths from nudged elastic bands in the learned potential PET-MAD", "program": "The DFT code, with UPET 0.3.1 and ASE 3.30 for the paths", "known_error": "In our tests on 21 barriers of charged defects in insulators, nearly all of them vacancies, HSE06 missed the measured one by 0.16 eV on average and was too low in 17, where r²SCAN missed by 0.13 eV."}, "notes": ["The barrier is the least energy, above the lowest form of one isolated vacancy, at which the hops that were found join into an endless path. The energy to make the vacancy, its binding to other defects, and zero-point motion are left out.", "The potential's own figures and the size corrections come from structures that the learned potential PET-MAD relaxed and DFT didn't. The potential was trained on r²SCAN, and has no notion of charge.", "Each energy has its own size correction, for the strain between the defect and its periodic copies, which the potential finds in a cell of 288 atoms. By a sum over point charges, the charge's interaction with its copies makes the barrier too high by about 0.5 eV divided by the static permittivity, which wasn't calculated.", "HSE06 samples the supercell's whole zone with one special k-point.", "The search follows a limited number of forms and hops, and can miss a lower path.", "Fixed settings of the search for hops, unless a run says otherwise: BFGS relaxes the defect's forms to 0.015 eV/Å or for 150 steps, whichever comes first. Each hop is first relaxed halfway along, in up to 5 of the roomiest ways past the atoms in between. Only hops that may bear on a barrier, and a few more, get a band, by one of those ways. Another way gets one only if its middle lies below that band's top, so a lower way can be missed. A band starts with 5 to 9 images between its ends, and has springs of 1 eV/Å² and the improved tangent. FIRE moves it to 0.3 eV/Å or for 25 steps, and then, with its top image climbing and looser limits for the others, to 0.04 eV/Å or for 80 steps. A band that passes a resting place is split there. A top image that hasn't settled is then moved on its own, by BFGS. A hop is given up if its ends relax to other places, if over 0.12 eV/Å is left on its top image, or if an atom jumps over 2.2 Å between images. In a larger cell BFGS relaxes each form and saddle to 0.01 eV/Å or for 110 steps, with a saddle kept from moving along its unstable mode, or along its band if none is found. It counts as lost there if its fastest atom's distance to one of its 4 nearest neighbours changes by over 0.3 Å. Any band still running 120 minutes into the search is stopped, and so is any relaxation at 180 minutes.", "Fixed settings of the denser bands in PET-MAD: up to 12 hops that still have no saddle, and may decide the easiest path or the barrier that was asked for, get such bands from two starts, and keep the lower. Those have 7 to 35 images between their ends, whatever number the run has set, and springs of 5 eV/Å². FIRE moves them whole for up to 250 steps, and only then do their top images climb, by BFGS. They are given up 220 minutes into the search, and in this potential the search's other two limits on time are 180 minutes longer than usual.", "Fixed settings of DFT's correction of a hop: it takes up to 10 quasi-Newton steps, which start from the potential's force constants and move no atom over 0.2 Å. They end once the next is predicted to change the energy by under 0.02 eV, or 0.06 after the last that is allowed, and that change is added. A saddle whose first forces reach 0.15 eV/Å (rms) is also tested by a step off it, if any step is left. HSE06 takes its own such steps after the semilocal functional's, from that one's geometry and force constants wherever it has settled the cell.", "The remaining notes are on the crystal's structure and ground state.", "The gap in r²SCAN is typically 20 to 30% too narrow, by our tests."], "caution": "Some of these results are doubtful; see the notes after them.", "structure": {"cell": {"a": 3.695, "b": 6.698, "c": 6.224}, "sites": [["Cd", "2a", 0, 0.1755, 0], ["Be", "2b", 0.5, 0.3453, 0.4942], ["S", "2a", 0, 0.193, 0.4058], ["S", "2b", 0.5, 0.3787, 0.8335]], "relaxed_in": "r²SCAN", "starting_structure": "a calculated one from the Alexandria database"}, "values": {"barrier_eV": 1.34, "path_crosses_the_crystal": "along a", "hops_calculated_in_DFT": [{"between": "two Be sites", "length_Å": 3.7, "direction": "along a", "saddle_above_the_lowest_form_eV": 1.34}], "neighbours_of_the_moving_ion": {"at_the_limiting_saddle": "2 S at 1.95 to 2.07 Å", "nearest_other_atom_there": "S at 2.38 Å", "nearest_S_there_had_they_not_moved": "1.74 to 2.08 Å", "nearest_S_when_it_is_on_its_lattice_site": "4 at 2.10 to 2.18 Å"}, "size_correction_in_the_barrier_eV": -0.2, "by_the_learned_potential_alone": {"barrier_eV": 1.35, "energies_along_the_limiting_hop_without_size_correction_eV": [0.0, 0.37, 1.03, 1.55, 1.47, 1.55, 1.06, 0.4, 0.0], "limiting_hop_bows_by_Å": 1.0}}, "ground_state": {"method": "r²SCAN", "program": "dft", "energy_above_hull_meV_per_atom": 63, "magnetic_order": "none"}, "notes_on_the_results": {"notes": ["The supercell has 48 atoms and repeats every 9.1 Å, with the crystal's lattice held. The vacancy is made by removing Be²⁺, against a uniform background charge, so no polaron goes with it. The lattice is r²SCAN's, and HSE06's own could give another barrier. The potential has no notion of charge, so its own energies may be those of another charge.", "In the potential, and before any correction for the cell's size, the limiting hop has a resting place on the way, 0.08 eV below the saddle.", "For comparison, r²SCAN by the DFT code puts the limiting saddle 1.30 eV above the same form of the vacancy, with the same correction for the cell's size, where HSE06 has 1.34.", "On the vacancy and the saddle as r²SCAN had relaxed them, HSE06 found forces of 0.03 and 0.05 eV/Å (rms), for which the change from relaxing, under 0.02 eV, was only estimated.", "Of 5 candidate hops, the potential has a finished band for 4. With no correction for the cell's size, it has the limiting hop's top at 1.55 eV. The lowest hops that this calculation left to the potential are one of 3.74 Å in the bc plane, with its top at 1.96 eV; one of 5.26 Å, at 2.13 eV; one of 5.58 Å in the bc plane, at 3.84 eV. Those with no finished band include one of 6.22 Å along c, whose roughly relaxed middle lies at 2.71 eV.", "HSE06's barrier was sought only for the easiest path. In the semilocal functional, the easiest path takes 1.30 eV, and joining hops into one network in all three directions takes 4.21 eV without a size correction, by a calculation that rests partly on structures which only the potential relaxed.", "In the supercell the potential has 1.55 eV for the saddle that limits its own easiest path, and on the same structures, with no atom moved, a second potential, PET-OMat, has 1.39 eV."]}, "run_times": {"this_property": ["HSE06 single point, 3 runs: from 8 s (8 atoms, 45 k-points) to 34 s (47 atoms, 1 k-point, charged cell) on 16 vCPUs (AMD EPYC), summing to 68 s.", "r²SCAN single point, 5 runs: from 6 s (8 atoms, 45 k-points) to 20 s (47 atoms, 1 k-point, charged cell) on 4 vCPUs, summing to 69 s.", "The learned potential PET-MAD, relaxations and nudged elastic bands for a vacancy's hops, then single points of the smaller cell in PET-OMat (47 atoms, at least 4 paths, minima and saddles relaxed again with 287 atoms): 14 min on 16 vCPUs (AMD EPYC).", "The learned potential PET-MAD, finite-difference Hessian to precondition DFT's steps, 2 runs (47 atoms): 35 to 38 s each on 4 vCPUs (AMD EPYC).", "Together these used 4.3 vCPU-hours."]}}